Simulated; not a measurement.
{"material": "amorphous SiO₂/largely crystalline HfO₂ with an oxide layer of 50% Hg and 50% Ta", "family": "dipole layers between amorphous silica and largely crystalline hafnia", "design": {"dopant": "Hg", "codopant": "Ta", "share": 50}, "added_cations_1e14_per_cm2": {"Hg": 3.63, "Ta": 3.63}, "method": "Learned potentials made this structure. NEP89 quenched the two films, and PET-MAD relaxed them, and then, with every mass set to 25 u, melted the middle of the stack at 5000 K, held it at 3200 K for 4.5 ps, cooled it to 1400 K in 9 ps and then to 100 K, and relaxed it. r²SCAN at 500 eV (PAW, Γ point, dipole correction) then relaxed it for up to 12 steps, towards 0.12 eV/Å. Atoms tagged 0 stayed where the potentials put them, and those tagged 2 moved as one body. The undoped stacks' and crystalline oxides' values were calculated beforehand in the DFT code, with the same PAW files. A threshold shift is the vacuum step of a blank, which is the same stack with a layer of HfO₂, less this stack's.", "check_against_measurements": "This method missed its check: for six elements, differences between mean shifts were 0.32 V off, where 0.25 was allowed and predicting no change gives 0.44. That supports a large change's direction, and not its size. The other quantities are unchecked. No measured shift was compared for Hg.", "limits": "There is no silicon channel, gate metal or fixed charge, and the layer was put at the interface by hand. The potentials have no explicit long-range electrostatics. PET-MAD's energies favour large dipoles more than r²SCAN's do, so it probably exaggerates differences between layers. The slab's free faces can set its gap. The melt's height is fixed by an assumed volume for each oxide, which the added thickness mostly repeats.", "note": "This is one small glass. Its step scatters from glass to glass by 0.6 to 1.2 V, depending on the layer, so only the mean of many is a prediction. A state's shares are as the DFT code divides it among the atoms, and another division would give other shares.", "zero_of_the_shifts": "The blank only adds HfO₂ to HfO₂, which should shift nothing, yet its vacuum step lies 0.26 ± 0.05 V from that of the stack with no layer, for an unknown cause. So the zero of these shifts is unsure by about that much, and those from the blank were mostly more negative than the measured ones.", "r2SCAN": {"vacuum_step_hafnia_less_silica_eV": -0.412, "slab_gap_eV": 2.597, "highest_filled_state_shares": {"O": 0.82, "Si": 0.0, "Hf": 0.03, "Ta": 0.01, "Hg": 0.14}, "lowest_empty_state_shares": {"O": 0.5, "Si": 0.02, "Hf": 0.02, "Ta": 0.03, "Hg": 0.42}, "threshold_shift_V": -0.854, "largest_force_left_eV_per_angstrom": 0.068, "dopants": {"Hg": {"effective_coordination_number": 3.07, "oxygen_bond_angstrom": 2.17, "share_of_its_oxygens_on_Si": 0.23, "share_of_its_oxygens_on_Hf": 0.62}, "Ta": {"effective_coordination_number": 4.84, "oxygen_bond_angstrom": 1.924, "share_of_its_oxygens_on_Si": 0.18, "share_of_its_oxygens_on_Hf": 0.65}}, "Si_O_Si_bridges": 44, "oxygens_on_one_Si": 8, "O_O_bonds": 0}, "structure_from_the_learned_potentials": {"cell_angstrom": [10.5, 10.5, 29.0], "elements": "O O Si O O O O O O Si Si O Si Si Si O O O Si O O O Si O O O Si Si O O Si O O O Si O Si O O Si O O O O O Si O Si O Si Si O O Si Si Si O O O O O Si O O O O Si Si O O O O Hf O O Hf Hf O O Hf O O O Hf O O O O O O O O O Hf O O O Hf Hf O O Hf O Hf O O Hf O Hf O Hf O O O Hf O Hf Hf O O O O O Hf Hf O Hf Hf Hf Hf O O O O O O Hf O O O O Hf O O O O O O Ta O O O O O Ta O O O Hg Hg Ta Hg Hg O Ta O", "tags": "0111101110000010111110111110000101101110001000100110001101101110110101012112212111112221121122221122211112222121211112222211211211111122112222221111111111111111111111", "positions_angstrom": [[4.499, 5.243, 7.848], [1.844, 2.702, 9.725], [5.058, 7.178, 13.824], [6.197, 0.215, 14.83], [3.918, 10.415, 13.51], [5.368, 9.921, 7.678], [5.814, 8.547, 13.322], [9.32, 0.614, 9.267], [9.134, 6.846, 10.557], [0.792, 3.009, 8.499], [7.914, 2.068, 6.224], [8.447, 5.785, 8.358], [2.76, 0.124, 5.484], [0.438, 2.083, 5.714], [8.055, 7.0, 9.302], [2.792, 8.955, 5.071], [1.388, 7.376, 10.259], [8.453, 8.497, 8.726], [10.478, 7.662, 11.024], [6.418, 6.882, 9.35], [10.171, 9.21, 10.669], [0.823, 3.657, 5.329], [2.899, 8.032, 10.283], [5.973, 1.116, 9.679], [9.414, 9.312, 14.258], [8.002, 1.983, 11.099], [1.653, 2.144, 11.269], [3.788, 9.513, 7.872], [1.086, 4.467, 7.78], [6.609, 2.054, 5.219], [2.963, 7.455, 5.902], [3.87, 6.813, 9.908], [4.731, 3.863, 5.594], [6.039, 0.612, 12.305], [5.064, 5.911, 9.312], [4.02, 1.155, 5.066], [5.86, 4.992, 12.019], [0.149, 7.563, 12.643], [3.101, 8.664, 11.768], [8.201, 5.135, 6.901], [9.337, 1.757, 5.471], [6.716, 5.608, 6.332], [0.076, 1.722, 11.384], [8.079, 3.522, 6.929], [2.84, 0.066, 7.103], [6.01, 0.874, 8.094], [7.402, 5.419, 12.286], [5.057, 2.26, 5.752], [9.622, 5.495, 6.131], [9.426, 1.9, 10.266], [6.873, 0.77, 10.968], [3.342, 8.028, 7.379], [1.396, 0.926, 5.024], [5.08, 5.308, 6.319], [2.731, 10.087, 12.455], [0.335, 8.757, 13.772], [7.493, 1.018, 7.415], [2.598, 0.837, 11.435], [5.201, 2.392, 16.584], [1.676, 6.366, 5.918], [5.441, 4.781, 10.441], [5.526, 10.141, 13.511], [9.841, 3.104, 9.28], [4.261, 6.503, 5.521], [3.29, 9.361, 9.408], [1.036, 8.175, 15.131], [0.707, 5.04, 6.268], [8.905, 9.647, 9.781], [0.707, 1.94, 7.296], [1.942, 3.128, 12.54], [5.08, 1.998, 7.365], [7.612, 9.853, 10.745], [8.974, 4.711, 22.437], [6.165, 7.68, 18.964], [10.323, 8.546, 17.688], [3.722, 2.124, 23.542], [7.222, 2.125, 23.544], [1.978, 2.088, 20.371], [5.471, 6.074, 23.918], [0.444, 6.257, 16.742], [1.503, 9.705, 20.192], [7.487, 2.518, 18.019], [10.438, 4.336, 17.46], [9.06, 9.001, 16.225], [0.218, 8.848, 22.161], [8.975, 3.269, 23.966], [3.722, 8.847, 22.158], [7.961, 2.697, 15.642], [7.334, 8.252, 16.54], [3.726, 6.125, 21.959], [9.329, 6.782, 15.683], [1.054, 1.382, 17.662], [7.216, 8.846, 22.16], [8.967, 9.96, 22.444], [7.22, 6.127, 21.959], [8.968, 0.825, 23.917], [2.082, 4.9, 20.249], [0.194, 4.455, 19.509], [5.47, 9.964, 22.447], [7.227, 3.597, 22.151], [1.971, 3.267, 23.96], [0.504, 0.938, 19.817], [3.602, 7.949, 19.479], [3.85, 1.548, 19.98], [8.897, 4.825, 20.313], [0.223, 6.128, 21.958], [5.475, 4.713, 22.436], [5.471, 0.828, 23.923], [0.219, 7.37, 23.547], [9.357, 10.163, 20.192], [3.721, 7.371, 23.547], [5.229, 10.242, 20.37], [8.966, 8.515, 23.972], [4.479, 5.45, 17.876], [5.562, 3.675, 18.139], [3.622, 0.287, 18.39], [9.523, 2.425, 17.051], [0.221, 2.124, 23.541], [1.97, 6.072, 23.914], [3.725, 3.596, 22.149], [1.97, 0.825, 23.914], [0.218, 0.876, 21.958], [5.838, 6.398, 15.009], [7.389, 6.184, 19.86], [7.217, 7.371, 23.548], [0.343, 6.377, 18.871], [6.782, 1.128, 16.489], [1.97, 9.959, 22.442], [6.054, 6.829, 16.973], [3.708, 6.022, 19.698], [8.702, 7.591, 20.111], [7.048, 5.319, 17.968], [2.762, 10.282, 16.085], [9.871, 2.526, 19.191], [3.728, 0.876, 21.96], [1.97, 8.514, 23.97], [10.44, 8.295, 19.667], [2.711, 2.568, 15.322], [7.218, 0.877, 21.961], [0.223, 3.597, 22.147], [5.468, 8.518, 23.976], [1.974, 4.711, 22.436], [8.971, 6.074, 23.916], [5.473, 3.271, 23.962], [9.884, 4.134, 13.298], [3.43, 2.842, 18.274], [6.225, 10.363, 17.922], [0.098, 2.415, 15.326], [4.965, 9.21, 18.802], [3.617, 7.65, 14.402], [5.475, 2.642, 19.838], [8.821, 0.448, 16.794], [5.709, 3.533, 12.79], [5.495, 5.232, 20.303], [2.791, 1.543, 16.991], [2.242, 7.108, 17.112], [1.318, 9.918, 13.212], [1.257, 5.143, 15.177], [7.912, 3.081, 13.559], [7.567, 1.381, 19.849], [2.864, 8.408, 15.949], [8.418, 6.18, 13.938], [4.284, 3.008, 14.121], [4.842, 6.119, 12.618], [0.895, 3.62, 14.194], [4.568, 8.348, 16.92]]}, "structure_after_r2SCAN": {"cell_angstrom": [10.5, 10.5, 29.0], "elements": "O O Si O O O O O O Si Si O Si Si Si O O O Si O O O Si O O O Si Si O O Si O O O Si O Si O O Si O O O O O Si O Si O Si Si O O Si Si Si O O O O O Si O O O O Si Si O O O O Hf O O Hf Hf O O Hf O O O Hf O O O O O O O O O Hf O O O Hf Hf O O Hf O Hf O O Hf O Hf O Hf O O O Hf O Hf Hf O O O O O Hf Hf O Hf Hf Hf Hf O O O O O O Hf O O O O Hf O O O O O O Ta O O O O O Ta O O O Hg Hg Ta Hg Hg O Ta O", "tags": "0111101110000010111110111110000101101110001000100110001101101110110101012112212111112221121122221122211112222121211112222211211211111122112222221111111111111111111111", "positions_angstrom": [[4.499, 5.243, 7.848], [1.825, 2.687, 9.722], [4.808, 7.08, 13.749], [6.084, 0.047, 14.778], [3.789, 10.353, 13.492], [5.368, 9.921, 7.678], [5.6, 8.427, 13.236], [9.266, 0.586, 9.26], [9.082, 6.82, 10.553], [0.792, 3.009, 8.499], [7.914, 2.068, 6.224], [8.447, 5.785, 8.358], [2.76, 0.124, 5.484], [0.438, 2.083, 5.714], [8.009, 6.978, 9.309], [2.792, 8.955, 5.071], [1.335, 7.336, 10.158], [8.392, 8.474, 8.728], [10.449, 7.616, 10.973], [6.382, 6.832, 9.36], [10.154, 9.172, 10.63], [0.823, 3.657, 5.329], [2.836, 8.013, 10.243], [5.951, 1.085, 9.675], [9.21, 9.246, 14.102], [7.95, 1.941, 11.09], [1.596, 2.127, 11.26], [3.788, 9.513, 7.872], [1.086, 4.467, 7.78], [6.609, 2.054, 5.219], [2.963, 7.455, 5.902], [3.838, 6.817, 9.886], [4.731, 3.863, 5.594], [5.93, 0.511, 12.266], [5.018, 5.885, 9.319], [4.02, 1.155, 5.066], [5.698, 4.91, 11.992], [0.117, 7.506, 12.578], [2.954, 8.632, 11.734], [8.201, 5.135, 6.901], [9.337, 1.757, 5.471], [6.716, 5.608, 6.332], [0.02, 1.698, 11.361], [8.079, 3.522, 6.929], [2.84, 0.066, 7.103], [6.01, 0.874, 8.094], [7.227, 5.403, 12.177], [5.057, 2.26, 5.752], [9.622, 5.495, 6.131], [9.377, 1.88, 10.244], [6.825, 0.716, 10.978], [3.342, 8.028, 7.379], [1.396, 0.926, 5.024], [5.08, 5.308, 6.319], [2.59, 10.042, 12.446], [0.162, 8.706, 13.701], [7.493, 1.018, 7.415], [2.499, 0.796, 11.429], [4.927, 2.332, 16.479], [1.676, 6.366, 5.918], [5.326, 4.708, 10.402], [5.386, 10.029, 13.456], [9.82, 3.079, 9.255], [4.261, 6.503, 5.521], [3.27, 9.353, 9.397], [0.778, 8.089, 15.079], [0.707, 5.04, 6.268], [8.868, 9.617, 9.781], [0.707, 1.94, 7.296], [1.865, 3.127, 12.508], [5.08, 1.998, 7.365], [7.594, 9.817, 10.765], [8.609, 4.615, 22.32], [5.895, 7.626, 18.856], [9.95, 8.441, 17.56], [3.357, 2.028, 23.426], [6.857, 2.029, 23.428], [1.638, 2.004, 20.258], [5.106, 5.977, 23.801], [0.155, 6.231, 16.671], [1.146, 9.62, 20.059], [7.188, 2.478, 17.914], [10.117, 4.3, 17.362], [8.746, 8.941, 16.068], [-0.147, 8.751, 22.044], [8.61, 3.173, 23.85], [3.357, 8.751, 22.041], [7.684, 2.655, 15.536], [7.047, 8.158, 16.418], [3.361, 6.029, 21.842], [9.063, 6.718, 15.556], [0.744, 1.303, 17.538], [6.851, 8.75, 22.043], [8.602, 9.863, 22.327], [6.855, 6.031, 21.842], [8.602, 0.729, 23.8], [1.742, 4.814, 20.127], [-0.156, 4.392, 19.413], [5.105, 9.867, 22.33], [6.862, 3.5, 22.034], [1.606, 3.17, 23.844], [0.17, 0.868, 19.711], [3.335, 7.868, 19.38], [3.52, 1.457, 19.876], [8.54, 4.74, 20.198], [-0.143, 6.031, 21.841], [5.11, 4.617, 22.319], [5.106, 0.732, 23.807], [-0.146, 7.274, 23.43], [8.995, 10.096, 20.063], [3.356, 7.275, 23.43], [4.882, 10.155, 20.263], [8.601, 8.419, 23.855], [4.169, 5.376, 17.754], [5.263, 3.603, 18.069], [3.322, 0.207, 18.27], [9.237, 2.391, 16.939], [-0.145, 2.027, 23.424], [1.605, 5.975, 23.797], [3.359, 3.499, 22.032], [1.605, 0.728, 23.797], [-0.147, 0.78, 21.841], [5.564, 6.282, 14.934], [7.05, 6.108, 19.772], [6.852, 7.275, 23.431], [0.023, 6.322, 18.79], [6.511, 1.075, 16.414], [1.605, 9.862, 22.325], [5.768, 6.739, 16.88], [3.362, 5.937, 19.567], [8.369, 7.504, 20.047], [6.745, 5.241, 17.876], [2.462, 10.193, 15.978], [9.559, 2.46, 19.069], [3.363, 0.78, 21.843], [1.605, 8.418, 23.853], [10.075, 8.224, 19.552], [2.472, 2.497, 15.215], [6.853, 0.781, 21.844], [-0.143, 3.5, 22.03], [5.102, 8.422, 23.859], [1.609, 4.614, 22.319], [8.606, 5.977, 23.799], [5.108, 3.175, 23.845], [9.784, 4.105, 13.148], [3.112, 2.752, 18.171], [5.951, 10.307, 17.839], [-0.151, 2.414, 15.225], [4.677, 9.133, 18.691], [3.36, 7.553, 14.313], [5.163, 2.514, 19.734], [8.544, 0.394, 16.669], [5.587, 3.475, 12.785], [5.138, 5.115, 20.164], [2.481, 1.457, 16.888], [1.958, 7.073, 17.081], [1.176, 9.878, 13.203], [1.036, 5.104, 15.147], [7.901, 2.974, 13.469], [7.268, 1.236, 19.709], [2.607, 8.322, 15.871], [8.2, 6.097, 13.835], [4.133, 2.956, 14.098], [4.629, 6.016, 12.543], [0.748, 3.591, 14.14], [4.309, 8.287, 16.817]]}, "run_times": ["melt and quench of 2 cells with the learned potential PET-MAD, 64 runs (166 atoms): 2,967 to 5,848 s each on 4 vCPUs (AMD EPYC, Intel Xeon).", "r²SCAN relaxation, 120 runs (166 atoms): 178 to 1,209 s each on 16 vCPUs (AMD EPYC, Intel Xeon).", "HSE06 single point, 3 runs (166 atoms): 631 to 930 s each on 16 vCPUs (AMD EPYC, Intel Xeon)."]}